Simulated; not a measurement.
{"formula": "Rh2AgGa2", "space_group": "P4/mbm", "property": "Bader charges", "method": {"name": "r²SCAN, with Bader's analysis of the density", "program": "our DFT code", "known_error": "In our tests on over 100 crystals, our DFT code's and VASP's mean charges of an element differed by 0.01 e in the median, and by about 0.3 e at most, in perchlorates, where our DFT code's match a calculation with all the electrons."}, "notes": ["A Bader charge is not an oxidation state: in a salt it's usually smaller, and in an alloy it also counts how the atoms share the space.", "Our own script averages the atoms' charges, and gives any maximum of the density on a bond between two like atoms of a non-metal or metalloid to those atoms.", "Electrons between the atoms, as in an electride, count as an atom's unless the density has a maximum there."], "structure": {"cell": {"a": 7.127, "c": 2.907}, "sites": [["Rh", "4g", 0.1529, 0.6529, 0], ["Ag", "2b", 0, 0, 0.5], ["Ga", "4h", 0.3575, 0.8575, 0.5]], "relaxed_in": "r²SCAN", "starting_structure": "a calculated one from the Alexandria database"}, "values": {"mean_charges_e": {"Rh": -0.57, "Ag": 0.07, "Ga": 0.54}, "mean_basin_volumes_Å3": {"Rh": 17.0, "Ag": 16.7, "Ga": 11.6}}, "ground_state": {"method": "r²SCAN", "program": "our DFT code", "energy_above_hull_meV_per_atom": 96, "magnetic_order": "none"}, "run_times": {"this_property": ["Our DFT code, r²SCAN single point with Bader charges (10 atoms, 576 k-points): 22 s on 4 vCPUs (AMD EPYC)."]}}